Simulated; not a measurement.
{"formula": "NiIn4", "space_group": "Im-3m", "property": "Bader charges", "method": {"name": "r²SCAN, with Bader's analysis of the density", "program": "our DFT code", "known_error": "In our tests on over 100 crystals, our DFT code's and VASP's mean charges of an element differed by 0.01 e in the median, and by about 0.3 e at most, in perchlorates, where our DFT code's match a calculation with all the electrons."}, "notes": ["A Bader charge is not an oxidation state: in a salt it's usually smaller, and in an alloy it also counts how the atoms share the space.", "Our own script averages the atoms' charges, and gives any maximum of the density on a bond between two like atoms of a non-metal or metalloid to those atoms.", "Electrons between the atoms, as in an electride, count as an atom's unless the density has a maximum there."], "values": {"mean_charges_e": {"Ni": -0.42, "In": 0.1}, "mean_basin_volumes_Å3": {"Ni": 14.8, "In": 24.8}}, "structure": {"cell": {"a": 6.112}, "sites": [["Ni", "2a", 0, 0, 0], ["In", "8c", 0.25, 0.25, 0.25]], "relaxed_in": "r²SCAN", "starting_structure": "a calculated one from the Alexandria database"}, "ground_state": {"method": "r²SCAN", "program": "our DFT code", "energy_above_hull_meV_per_atom": 55, "magnetic_order": "none"}, "run_times": {"this_property": ["Our DFT code, r²SCAN single point with Bader charges (5 atoms, 10×10×10 k-mesh): 5 s on 4 vCPUs (AMD EPYC)."]}}